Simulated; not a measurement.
{"formula": "K4MnSc3Te8", "space_group": "R-3m", "property": "magnetic ground state among collinear orders", "method": {"name": "r²SCAN+rVV10", "program": "dft", "known_error": "On metals of V to Ni other than oxides and halides in our tests, it told rightly whether a magnet has a net moment or is an antiferromagnet in 82 of 96, made strong magnets' net moments 14% too large on average, and gave moments to 13 of 22 that have no magnetic order. Its competing phases and elements may have used any of our builds. Put on one zero, their energies agreed within 0.13 meV per atom in nine of ten, but about one magnetic run in fifty ended in another state."}, "notes": ["The moments are spins alone, and a site's is that within a sphere whose radius is about 0.4 of its atom's shortest bond.", "A label such as Te2 counts that element's sites, in the structure's order.", "The values with spin–orbit coupling rest on a further run, with no atom moved and the spins started along c. All the others leave it out.", "The polarisation is averaged over about 0.1 eV.", "Moments that are too large can reverse the polarisation's sign, as they do in iron.", "In our tests, without rVV10, r²SCAN made most magnetic metals' net moments too large, a few by over half. A weak moment can be several times too large, and even a large one may not be real."], "caution": "Some of these results are doubtful; see the notes after them.", "structure": {"cell": {"a": 8.498, "c": 24.225}, "sites": [["K", "3a", 0, 0, 0], ["K", "9e", 0.5, 0, 0], ["Mn", "3b", 0, 0, 0.5], ["Sc", "9d", 0.5, 0, 0.5], ["Te", "6c", 0, 0, 0.2341], ["Te", "18h", 0.1643, 0.8357, 0.5655]], "relaxed_in": "r²SCAN+rVV10", "starting_structure": "a calculated one from the Alexandria database"}, "values": {"magnetic_order": "ferromagnetic", "kind_of_order_is_decided_in_this_method": false, "net_moment_μB_per_formula_unit": 4.02, "magnetisation_T": 0.093, "site_moments_μB": {"Mn": 4.24, "Te2": -0.05}, "spin_polarisation_at_fermi_level_percent": 81, "with_spin_orbit": {"sizes_of_spin_moments_μB": {"Mn": 4.26}, "net_spin_moment_μB_per_formula_unit": 4.11}, "without_it_on_the_same_k_points": {"sizes_of_spin_moments_μB": {"Mn": 4.24}, "net_spin_moment_μB_per_formula_unit": 4.06}, "list_of_orders": [{"order": "parallel spins", "energy_meV_per_magnetic_atom": 0}, {"order": "spins opposed in none of the Mn–Mn pairs at 8.50 Å and all at 9.45 Å", "energy_meV_per_magnetic_atom": 3.8}, {"order": "spins opposed in 1/3 of the Mn–Mn pairs at 8.50 Å and 1/6 at 9.45 Å", "energy_meV_per_magnetic_atom": 31}, {"order": "spins opposed in 2/3 of the Mn–Mn pairs at 8.50 Å and 1/3 at 9.45 Å", "energy_meV_per_magnetic_atom": 68}]}, "ground_state": {"method": "r²SCAN+rVV10", "program": "dft", "energy_above_hull_meV_per_atom": 33}, "notes_on_the_results": {"notes": ["By their coarse meshes of k-points, the list's energies can be several meV off.", "The magnetic order is undecided, since the lowest states are too close to rank with confidence. One of them has opposed spins and no net moment, and the values are for another.", "This is the lowest state found from seven collinear starts. The list's distances and energies, per Mn, are from rougher runs with fewer k-points, on the structure relaxed from parallel spins. With the full k-points, and relaxed only where that promised a gain, the best other state lies 3.0 meV per Mn higher. The list leaves out further states, from +71 up.", "The Mn ions lie on a symmetry axis and, by a rough count from the net moment, may have their d level partly filled. Uniform strains that split it led to no clearly lower state, but no run started from a Jahn–Teller distortion that alternates from ion to ion. So r²SCAN+rVV10 could have missed a gap that needs such a distortion, or an order of the orbitals or charges.", "The ground state's Fermi level lies about 0.3 eV below a gap of about 0.9 eV, with 1 hole between them for every 16 atoms. The minority spin has a gap of 1.15 eV, with the Fermi level within 0.05 eV of its lower edge."]}}